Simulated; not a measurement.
{"formula": "Ti3PdC", "space_group": "Imma", "property": "relaxed structure and formation energy", "method": {"name": "r²SCAN", "program": "dft", "known_error": "On alloys and other crystals with few anions or none in our tests, it missed measured formation enthalpies by 0.05 eV per atom and volumes by 1.5% on average. Its competing phases and elements may have used any of our builds. Put on one zero, their energies agreed within 0.13 meV per atom in nine of ten, but about one magnetic run in fifty ended in another state."}, "notes": ["A learned potential took the relaxation's first steps, and DFT finished it. No distortion of lower symmetry was looked for, except any that an order of spins or orbitals brings, so the crystal may be unstable against one.", "The hull is built from a list of measured and predicted phases of these elements, in the same method. Most of those were relaxed by a learned potential and then loosely by DFT, which in a few left the potential's cell as it was.", "In our tests the cohesive energies of 22 transition metals missed by 0.4 eV per atom on average, and a compound carries its elements' errors in proportion.", "The states at the Fermi level are averaged over about 0.1 eV.", "A label such as Ti1 counts that element's sites, in the structure's order.", "Our list of phases has no other structure of this formula, so none was compared."], "values": {"formation_energy_eV_per_atom": -0.698, "energy_above_hull_meV_per_atom": 0, "cohesive_energy_eV_per_atom": 5.85, "band_gap_eV": 0.0, "states_at_fermi_level_per_eV_per_atom": 0.41, "unenhanced_sommerfeld_coefficient_mJ_per_K2_per_mol_of_atoms": 0.97, "density_g_per_cm3": 6.12, "volume_Å3_per_atom": 14.21, "magnetic_order": "none", "dimensions_of_bonding": 3, "is_polar": false, "nearest_neighbours_Å": {"Ti–C": 2.11, "Ti–Pd": 2.49}, "neighbours": {"Ti1": "2 C at 2.11 Å (154° apart), 3 Pd (1 at 2.49 and 2 at 3.01 Å) and 8 Ti (4 at 2.97 and 4 at 2.99 Å)", "Ti2": "2 C at 2.11 Å (161° apart), 4 Pd (2 at 2.66 and 2 at 3.20 Å) and 9 Ti (8 at 2.96 to 3.00 and 1 at 3.41 Å)", "Pd": "11 Ti (5 at 2.49 to 2.66 and 6 at 3.01 to 3.20 Å)", "C": "6 Ti at 2.11 Å [CTi₆ octahedron]"}, "lowest_mixture_of_other_formulas": [{"formula": "Ti3C2", "space_group": "Fddd", "share_of_atoms": 0.5, "formation_energy_eV_per_atom": -0.903, "structure_is_from": "Alexandria"}, {"formula": "Ti2Pd", "space_group": "I4/mmm", "share_of_atoms": 0.375, "formation_energy_eV_per_atom": -0.453, "structure_is_from": "the Materials Project"}, {"formula": "Ti2Pd3", "space_group": "Cmcm", "share_of_atoms": 0.125, "formation_energy_eV_per_atom": -0.616, "structure_is_from": "the Materials Project"}], "energy_above_that_mixture_meV_per_atom": 0}, "structure": {"cell": {"a": 5.925, "b": 8.234, "c": 5.827}, "sites": [["Ti", "4e", 0, 0.25, 0.0814], ["Ti", "8g", 0.25, 0.5427, 0.25], ["Pd", "4e", 0, 0.25, 0.5079], ["C", "4a", 0, 0, 0]], "relaxed_in": "r²SCAN", "before_relaxation": {"source": "a calculated one from the Open Quantum Materials Database", "space_group": "Imma", "cell": {"a": 5.942, "b": 8.249, "c": 5.843}, "sites": [["Ti", "4e", 0, 0.25, 0.0814], ["Ti", "8g", 0.25, 0.5427, 0.25], ["Pd", "4e", 0, 0.25, 0.5072], ["C", "4a", 0, 0, 0]]}}, "notes_on_the_results": {"notes": ["The formation energy is relative to ω-Ti (lower in r²SCAN than its usual form), fcc Pd (ferromagnetic in r²SCAN, unlike the real metal; the moments lower that metal by about 10 meV per Pd atom) and graphite.", "No lower state came from starting with parallel spins."]}, "run_times": {"relaxation_and_ground_state": ["The learned potential PET-MAD, first guess at the structure, which DFT may not use (10 atoms): 19 s on 4 vCPUs (AMD EPYC).", "r²SCAN single point, 5 runs (10 atoms): from 9 s (6×6×6 k-mesh, spin-polarised, light settings) to 13 s (576 k-points) on 4 vCPUs, summing to 55 s.", "r²SCAN relaxation (10 atoms, 300 k-points, 6 steps): 11 s on 16 vCPUs (Intel Xeon).", "r²SCAN single point with band energies (10 atoms, 300 k-points, bands at 244 k-points): 7 s on 16 vCPUs (AMD EPYC).", "Together these used 9.7 vCPU-minutes."]}}